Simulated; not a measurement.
{"property": "energy of a planar fault in a random alloy", "host": "Ag", "host_structure": "fcc", "alloy": "Ag(1−x)Mg(x) at x = 0.25", "fault": "intrinsic stacking fault on (1 1 1)", "series": ["The intrinsic stacking fault on (1 1 1) in fcc Ag(1−x)Mg(x)"], "definition": "The energy is the excess over the same cell before it slips, for each unit of area. It's the mean over six planes, each slipped in turn, with no atoms changing places, and so with no segregation. The alloy is taken as random, in the host's structure, and needn't be stable so. A negative energy means that the faulted alloy lies below the perfect one.", "method": "r²SCAN, with plane waves and PAW, in a leaning periodic cell of 72 atoms with no vacuum, and one fault in its 14 Å. The cell is a special quasirandom one of our own making, with as many guests in each plane, annealed so that their pairs, and the changes in those on slipping, are near a random alloy's. Its volume and atoms were relaxed. After each slip the atoms and the cell's height relaxed again. The plane waves faded out smoothly about a cutoff of 420 eV, with Gaussian smearing of 0.2 eV, and energies are taken to zero width. It was relaxed on 3×3×2 k-points, and its energy is on 6×6×4. The DFT code's search for lower electronic states ran on each final structure, on the coarser mesh, and included magnetic ones. PBEsol and RPBE repeated every slip as single points on r²SCAN's structures, at 330 and 330 eV. The structures were scaled by 0.988 for PBEsol and 1.026 for RPBE, which brings the pure host to that functional's own volume. There is no spin–orbit coupling, and no vibration or temperature. r²SCAN took 3 such cells, from different seeds, and the energy is their mean. The other methods took the first alone, and add r²SCAN's change from that to the mean. The details below are the first's.", "known_errors": "The changes from the pure host missed their check against six measured alloys, of Cu, Ag, Ni and Ge. All fell, as measured, but five fell too far, and the median error was 91% (19 mJ/m²). In Cu that can take the energy below zero, where the measured ones stay positive. The one semiconductor was GeSi, whose measured change is within its own error. Real alloys needn't be random. Denser k-meshes moved three metallic alloys' energies by about 2 mJ/m² or less, which is up to a third of a small one. Six pure metals in this short cell were within 3 mJ/m² of their own records, which is 16% for Ag. Dilute cells from different seeds can be alike, and then understate the error. ", "fault_energy_mJ_per_m2": {"r2SCAN": 4.3, "PBEsol": -0.5, "RPBE": 4.9}, "by_cell_r2SCAN_mJ_per_m2": [6.7, 2.4, 3.7], "by_slip_mJ_per_m2": {"r2SCAN": [-2.0, 17.8, 12.3, 6.8, -21.1, 26.2], "PBEsol": [-5.2, 19.2, 9.0, -2.2, -37.6, 28.2], "RPBE": [1.0, 21.6, 12.4, 4.5, -23.7, 28.1]}, "standard_deviation_of_single_slips_r2SCAN_mJ_per_m2": 16.6, "at_the_fault_r2SCAN": {"on_the_coarser_mesh_mJ_per_m2": 6.9, "bonds_across_a_plane": {"Ag–Ag": {"count": 20.3, "mean_ang": 2.933}, "Ag–Mg": {"count": 13.3, "mean_ang": 2.9}, "Mg–Mg": {"count": 2.3, "mean_ang": 3.082}}}, "before_the_slip_r2SCAN": {"a_ang": 4.13, "a_over_the_host's": 1.0061, "bonds_in_the_cell": {"Ag–Ag": {"count": 242.0, "mean_ang": 2.926}, "Ag–Mg": {"count": 164.0, "mean_ang": 2.894}, "Mg–Mg": {"count": 26.0, "mean_ang": 3.056}}, "mean_bader_charges_e": {"Mg": 1.52, "Ag": -0.51}, "cell_ang": [[8.761, -5.058, 0.0], [0.0, 10.116, 0.0], [0.0, 0.0, 14.307]], "atoms_ang": ["Mg 1.322 0.749 1.295", "Ag 2.922 3.323 1.207", "Mg 4.352 0.787 1.253", "Mg 5.840 3.430 1.112", "Ag 7.248 0.837 1.126", "Ag -0.016 8.361 1.186", "Ag 1.443 5.849 1.194", "Ag 2.912 -1.698 1.209", "Ag 4.364 5.911 1.190", "Ag 5.834 -1.660 1.133", "Ag 7.280 -4.220 1.206", "Ag -0.004 3.353 1.192", "Ag 2.904 1.669 3.548", "Ag 4.457 4.257 3.573", "Ag 5.850 1.706 3.521", "Mg 7.436 4.141 3.573", "Ag -0.005 6.699 3.577", "Ag 1.487 -0.873 3.604", "Mg 2.831 6.713 3.538", "Ag 4.394 -0.882 3.602", "Mg 5.895 -3.292 3.482", "Ag 7.305 -0.827 3.557", "Ag -0.027 1.681 3.623", "Ag 1.474 4.185 3.573", "Ag -0.065 0.011 5.984", "Ag 1.464 2.542 5.959", "Ag 2.889 0.001 5.938", "Mg 4.368 2.408 5.854", "Ag 5.869 -0.011 5.944", "Ag 7.268 2.524 5.954", "Ag 0.010 5.040 5.958", "Ag 1.425 7.600 5.977", "Ag 2.947 5.103 5.920", "Mg 4.325 -2.413 6.086", "Mg 5.795 5.031 6.010", "Ag 7.241 -2.563 5.987", "Mg 1.472 0.822 8.241", "Mg 2.915 3.522 8.272", "Ag 4.347 0.870 8.311", "Ag 5.788 3.380 8.333", "Ag 7.302 0.844 8.322", "Ag -0.059 8.478 8.356", "Ag 1.445 5.937 8.338", "Ag 2.855 -1.653 8.394", "Ag 4.375 5.954 8.378", "Ag 5.840 -1.648 8.369", "Mg 7.230 -4.162 8.461", "Ag 0.026 3.362 8.342", "Mg 3.059 1.622 10.750", "Mg 4.494 4.313 10.806", "Ag 5.874 1.690 10.683", "Ag 7.318 4.236 10.744", "Ag 0.008 6.719 10.703", "Mg 1.407 -0.947 10.815", "Ag 2.911 6.715 10.754", "Ag 4.352 -0.871 10.704", "Ag 5.876 -3.312 10.780", "Ag 7.366 -0.846 10.725", "Ag 0.108 1.657 10.724", "Ag 1.556 4.158 10.728", "Ag 0.007 0.014 13.144", "Mg 1.498 2.510 13.147", "Ag 2.900 0.010 13.158", "Ag 4.404 2.521 13.125", "Mg 5.778 -0.003 12.987", "Ag 7.301 2.526 13.076", "Mg 0.045 5.136 13.093", "Ag 1.471 7.572 13.144", "Ag 2.933 5.030 13.140", "Ag 4.367 -2.519 13.117", "Ag 5.874 5.112 13.126", "Ag 7.357 -2.474 13.111"]}, "run_times": ["r²SCAN relaxation of the perfect crystal, in the DFT code (1 atoms): 11 s on 8 vCPUs (AMD EPYC).", "r²SCAN relaxation and single point of the perfect alloy, in the DFT code, 3 runs (72 atoms): 1,367 to 1,486 s each on 16 vCPUs (AMD EPYC 9755).", "r²SCAN relaxation and single point of the alloy, slipped on one plane, in the DFT code, 18 runs (72 atoms): 516 to 2,433 s each on 16 vCPUs (AMD EPYC, AMD EPYC 9755, Intel Xeon).", "PBEsol search for the perfect crystal's volume, in the DFT code (1 atoms): 5 s on 8 vCPUs (AMD EPYC).", "PBEsol single points on r²SCAN's structures, in the DFT code, 7 runs (72 atoms): 207 to 548 s each on 16 vCPUs (AMD EPYC, AMD EPYC 9755, Intel Xeon, Intel Xeon Platinum 8375C).", "RPBE search for the perfect crystal's volume, in the DFT code (1 atoms): 6 s on 8 vCPUs (AMD EPYC).", "RPBE single points on r²SCAN's structures, in the DFT code, 7 runs (72 atoms): 214 to 438 s each on 16 vCPUs (AMD EPYC, AMD EPYC 9755, Intel Xeon 6975P-C)."]}